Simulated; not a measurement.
{"formula": "Cd2Sn2SbP3", "space_group": "C2", "property": "point defect", "of": {"defect": "Cd vacancy"}, "method": {"name": "DD-RSH-CAM supercell at one k-point, with the atoms held where r²SCAN+rVV10 left them after a search in PBEsol, and corrected for its size", "program": "Our DFT code for the hybrid's energies, with VASP 6.6.1 for the search and the defect's orbitals, our DFT code for the band gap and the permittivities, and pydefect 0.10.1 for the correction", "known_error": "This sort of defect wasn't checked systematically, but donors' levels deeper than 0.1 eV were 0.4 eV from measured ones on average, and anion vacancies' 0.2 eV. Those checks against measurement, and any on this hybrid's levels in the notes, took its energies from VASP, and weren't repeated with our DFT code's, which are used here."}, "notes": ["Those differ slightly, which adds to the error of any difference between the runs, and can by itself fail a check."], "caution": "Some of these results are doubtful; see the notes after them.", "values": {"host_band_gap_eV": 0.79, "stable_charges": [0, -2], "further_charges_may_be_stable": true, "transition_levels": [{"charges": "0/-2", "above_valence_band_eV": 0.62, "below_conduction_band_eV": 0.17}]}, "structure": {"cell": {"a": 13.273, "b": 6.029, "c": 6.097, "beta": 116.65}, "sites": [["Cd", "4c", 0.1358, 0, 0.8632], ["Sn", "4c", 0.1286, 0.5332, 0.3909], ["Sb", "2a", 0, 0.2603, 0], ["P", "2b", 0, 0.7672, 0.5], ["P", "4c", 0.2505, 0.2739, 0.7393]], "relaxed_in": "r²SCAN+rVV10", "starting_structure": "a calculated one from the Open Quantum Materials Database"}, "ground_state": {"method": "r²SCAN+rVV10", "program": "our DFT code", "energy_above_hull_meV_per_atom": 25, "magnetic_order": "none"}, "notes_on_the_results": {"notes": ["Charges from +2 to −2 were calculated, in a supercell of 48 atoms whose images lie 11.3 Å apart. There, at one mean-value k-point, away from Γ, VASP relaxed 31 defect structures with PBEsol, and then, with r²SCAN+rVV10, the best at each charge that the defect held. A relaxation stops, often at its first step in the second functional, once it is predicted to gain under 4 meV more in the first or 8 meV in the second, and that gain is counted. One that runs out of steps may have up to 50 meV left. The size correction (after Kumagai and Oba) uses a static permittivity of 13.3 to 14.7 by axis, from our DFT code's perturbation theory with r²SCAN. That functional gives this crystal a direct gap of only 0.48 eV, so the permittivity is a rough one, from a coarse k-mesh that avoids the points of high symmetry.", "VASP then ran DD-RSH-CAM on five of the defect's structures and on the perfect cell, with the atoms held. Those are the states that were stable in r²SCAN or might become so, and the hybrid hasn't tested any other charge. The valence-band top is the perfect cell's highest level, moved by r²SCAN's step from its k-point to the true top, and the gap of 0.8 eV is DD-RSH-CAM's by our DFT code. These values leave out spin–orbit coupling, which narrows the ground state's gap by 0.05 eV. DD-RSH-CAM's share of exact exchange falls from 100% at short range to 8% at long range, which is the inverse of the crystal's electronic permittivity, and is half way between at 0.4 Å. Our DFT code then ran each of VASP's DD-RSH-CAM supercells again, with its own PAW files, starting from VASP's spins, and sought no other spin. The hybrid's energies and forces, the potentials for its size corrections and the perfect cell's levels are all our DFT code's. VASP's runs give only the shapes and heights of the defect's orbitals, which decide whether a state counts, and the atoms' shares of the spin.", "A carrier is widely spread in the hybrid. In so small a cell its exchange with itself and the size correction then make its level too deep, so that isn't settled.", "A charge of +1 isn't counted, since its last carriers are probably the band's own, which only so small a cell holds near the defect.", "A hybrid can put a charge's structures and spins in another order than r²SCAN+rVV10 does, and tends to favour bonds between anions. So any other one that r²SCAN+rVV10 had relaxed was to be repeated too, if by r²SCAN+rVV10's differences of energy it would come within 0.2 eV of being stable in DD-RSH-CAM, or within 0.8 eV where it has more such bonds than r²SCAN+rVV10's choice. None came so near.", "As the Fermi level rises through the gap, the defect's charge seems to go from +1 to 0, then −2. (0/−2) lies 0.62 eV above the valence-band top and 0.17 eV below the conduction-band bottom. It takes more than one electron at once (negative U), and there the charge −1 lies 0.15 eV higher.", "Counting from the valence-band top, the study from r²SCAN+rVV10's energies, in HSE06's gap of 0.8 eV, has (0/−2) at 0.58 eV. That puts (0/−2) 0.23 eV below HSE06's conduction-band bottom.", "At a charge of −2, its 3 nearest P (at first 2.56 to 2.59 Å away) move about 0.2 Å inwards, and its nearest Sb (at first 2.78 Å away) moves about 0.65 Å inwards. At a charge of 0, one Sb atom nearby moves 2.1 Å, into the empty site, and then has 3 P at 2.66 to 2.70 Å. At a charge of +1, with one unpaired electron and 41% of the atoms' spin on two Sn, one Sb atom nearby moves 2.3 Å, into the empty site, and then has 3 P at 2.61 to 2.65 Å.", "At a charge of +1 a carrier has a wide orbital, which in so small a cell gains up to 0.14 eV too much by exchange with itself, so it may be bound that much less.", "At a charge of 0 or above, the vacancy's holes can bond the anions around it in many ways. So further starting structures brought those anions together, or moved one towards the empty site. The most promising new structures, if any, were also relaxed in r²SCAN+rVV10, and count where it finds them clearly lower. A still lower one isn't ruled out. That near the conduction-band bottom, and at so high a charge, (0/−2) may not lie in the gap at all, given the error of the correction for the cell's size.", "At a charge of 0 and +1 it has in effect become Sb on Cd's site beside a vacancy of Sb. No barrier to that change was calculated, so a plain vacancy may persist, with other levels. Only the nearest neighbours are listed, so longer bonds may be left out.", "The study in r²SCAN has these doubts, which the hybrid hasn't tested. With the Fermi level at the valence-band top, Sn on Cd's site and a distant vacancy of Sn together cost 0.8 eV less, so there this vacancy may turn into such a pair.", "Separate calculations, on this crystal or similar ones, suggest that, at a charge of +2, the vacancy may have a lower structure than this search found, in which an atom of another element has left its own site for the empty one. So the values that this is estimated to change most aren't given, and others may be off by some tenths of an eV. The other values and notes are for the structures that were found, which may persist behind a barrier that wasn't calculated.", "The remaining notes are on the crystal's structure and ground state.", "In r²SCAN+rVV10, a gap as narrow as this crystal's is often half the real one, or less."]}, "run_times": {"this_property": ["Our DFT code, r²SCAN DFPT permittivity and Born charges with their ground state (8 atoms, 200 k-points, further k-points of its own for the field's response): 3.2 min on 16 vCPUs (AMD EPYC).", "Our DFT code, RPA@r²SCAN dielectric matrix at one q-point with its ground state (8 atoms, 4 k-points, 910 empty bands, 150 eV screening cutoff): 14 s on 16 vCPUs (AMD EPYC).", "Our DFT code, DD-RSH-CAM single point (8 atoms, 75 k-points): 59 s on 16 vCPUs (AMD EPYC).", "Our DFT code, DD-RSH-CAM's screened stand-in single point with band energies (8 atoms, 75 k-points, bands at 1 k-point): 69 s on 16 vCPUs (AMD EPYC).", "Our DFT code, r²SCAN single point, 2 runs (8 atoms): 21 s (50 k-points) and 29 s (200 k-points) on 4 vCPUs.", "Our DFT code, r²SCAN single point with band energies, 2 runs (8 atoms, 120 k-points): 11 s (bands at 5 k-points) and 71 s (bands at 180 k-points) on 4 vCPUs.", "Our DFT code, HSE06 single point with band energies (8 atoms, 75 k-points, bands at 1 k-point): 83 s on 16 vCPUs (AMD EPYC).", "Our DFT code, r²SCAN single point with band energies (8 atoms, 5×5×5 k-mesh, bands at 4 k-points): 10 s on 4 vCPUs (AMD EPYC 9R45).", "Our DFT code, r²SCAN DFPT permittivity and Born charges with their ground state (8 atoms, 48 k-points): 8.2 min on 4 vCPUs (Intel Xeon Platinum 8488C).", "Our DFT code, r²SCAN DFPT Γ-point phonons with their ground state (8 atoms, 48 k-points): 40 min on 4 vCPUs (Intel Xeon 6975P-C).", "pydefect, finite-size charge corrections, 32 runs: 2 to 3 s each on 4 vCPUs, summing to 70 s.", "Our DFT code, DD-RSH-CAM single point of a supercell, 6 runs (1 k-point): from 64 s (47 atoms) to 7.1 min (47 atoms, spin-polarised) on 4 vCPUs (Intel Xeon), summing to 25 min.", "Its runs, timed or not, include those on the perfect crystal, and the semilocal search for the defect's structures."]}}